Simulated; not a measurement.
{"material": "amorphous SiO₂/largely crystalline HfO₂ with an oxide layer of 75% Ta and 25% Sr", "family": "dipole layers between amorphous silica and largely crystalline hafnia", "design": {"dopant": "Ta", "codopant": "Sr", "share": 25}, "added_cations_1e14_per_cm2": {"Sr": 1.81, "Ta": 5.44}, "method": "Learned potentials made this structure. NEP89 quenched the two films, and PET-MAD relaxed them, and then, with every mass set to 25 u, melted the middle of the stack at 5000 K, held it at 3200 K for 4.5 ps, cooled it to 1400 K in 9 ps and then to 100 K, and relaxed it. r²SCAN at 500 eV (PAW, Γ point, dipole correction) then relaxed it for up to 12 steps, towards 0.12 eV/Å. Atoms tagged 0 stayed where the potentials put them, and those tagged 2 moved as one body. The undoped stacks' and crystalline oxides' values were calculated beforehand in the DFT code, with the same PAW files. A threshold shift is the vacuum step of a blank, which is the same stack with a layer of HfO₂, less this stack's.", "check_against_measurements": "This method missed its check: for six elements, differences between mean shifts were 0.32 V off, where 0.25 was allowed and predicting no change gives 0.44. That supports a large change's direction, and not its size. The other quantities are unchecked. Measured with Sr alone, in other stacks: the most negative of five caps of unknown dose (Kirsch et al., Applied Physics Letters, 2008), whose shifts were 0.25 to 0.6 V in size (Sivasubramani et al., VLSI Symposium 2007).", "limits": "There is no silicon channel, gate metal or fixed charge, and the layer was put at the interface by hand. The potentials have no explicit long-range electrostatics. PET-MAD's energies favour large dipoles more than r²SCAN's do, so it probably exaggerates differences between layers. The slab's free faces can set its gap. The melt's height is fixed by an assumed volume for each oxide, which the added thickness mostly repeats.", "note": "This is one small glass. Its step scatters from glass to glass by 0.6 to 1.2 V, depending on the layer, so only the mean of many is a prediction. A state's shares are as the DFT code divides it among the atoms, and another division would give other shares.", "zero_of_the_shifts": "The blank only adds HfO₂ to HfO₂, which should shift nothing, yet its vacuum step lies 0.26 ± 0.05 V from that of the stack with no layer, for an unknown cause. So the zero of these shifts is unsure by about that much, and those from the blank were mostly more negative than the measured ones.", "threshold_shift_of_all_cells_V": {"mean": -0.465, "standard_error": 0.065, "cells": 127, "mean_from_the_stack_with_no_layer": -0.205}, "r2SCAN": {"vacuum_step_hafnia_less_silica_eV": -0.827, "slab_gap_eV": 4.075, "highest_filled_state_shares": {"Si": 0.0, "O": 0.95, "Hf": 0.05, "Ta": 0.0, "Sr": 0.0}, "lowest_empty_state_shares": {"Si": 0.01, "O": 0.35, "Hf": 0.02, "Ta": 0.61, "Sr": 0.0}, "threshold_shift_V": -0.681, "largest_force_left_eV_per_angstrom": 0.113, "dopants": {"Sr": {"effective_coordination_number": 5.06, "oxygen_bond_angstrom": 2.523, "share_of_its_oxygens_on_Si": 0.18, "share_of_its_oxygens_on_Hf": 0.45}, "Ta": {"effective_coordination_number": 4.69, "oxygen_bond_angstrom": 1.923, "share_of_its_oxygens_on_Si": 0.25, "share_of_its_oxygens_on_Hf": 0.42}}, "Si_O_Si_bridges": 45, "oxygens_on_one_Si": 6, "O_O_bonds": 0}, "structure_from_the_learned_potentials": {"cell_angstrom": [10.5, 10.5, 30.0], "elements": "Si O O O O O O Si O Si O O Si O Si Si O O O O O O O Si O Si Si Si O Si O O Si O Si O O O Si Si O O O O O O Si Si O O O O O O Si Si O O O O O Si Si O O O O Si O Si O Si O Hf Hf O Hf Hf Hf O O Hf Hf O O Hf Hf O Hf O O O O O O O Hf O Hf Hf O O O Hf O O O O O O Hf O O Hf O O O Hf O O O Hf O O O Hf O Hf O O O O O O O Hf Hf O Hf Hf O O O O Ta O Sr O O O O Ta O O Ta O O Ta Ta Sr O O Ta O O O O O O", "tags": "0001010101010001011001101010100111000001011010011110001100101100101111101222212122212212112121222111122122112211111112222221122111212121122121111111111111111111111111111", "positions_angstrom": [[4.192, 7.309, 6.568], [10.113, 2.678, 7.244], [5.676, 0.878, 5.446], [4.633, 4.468, 12.183], [7.445, 2.252, 6.951], [2.291, 5.229, 10.818], [2.158, 2.069, 6.722], [4.441, 8.17, 12.2], [2.629, 6.923, 6.34], [1.687, 1.929, 12.879], [1.363, 6.406, 8.668], [0.948, 7.736, 10.66], [7.486, 5.762, 8.902], [6.693, 7.176, 8.789], [5.198, 10.013, 6.265], [8.641, 0.227, 10.13], [8.448, 8.192, 6.701], [7.706, 5.447, 10.472], [9.064, 7.54, 11.698], [10.499, 6.681, 6.301], [5.989, 3.708, 5.578], [3.768, 2.758, 10.583], [0.72, 8.641, 12.961], [3.377, 1.341, 7.518], [1.657, 0.425, 13.339], [1.363, 6.176, 7.041], [10.361, 8.539, 11.568], [5.959, 2.256, 6.328], [3.35, 9.344, 12.35], [1.162, 3.162, 7.404], [6.44, 9.789, 7.286], [8.518, 5.287, 12.951], [1.086, 6.172, 10.233], [9.911, 10.007, 10.955], [8.837, 1.728, 7.549], [5.156, 6.067, 6.208], [8.263, 9.516, 9.104], [6.666, 4.734, 7.948], [5.213, 7.354, 9.406], [8.03, 4.004, 13.841], [4.788, 8.552, 5.662], [5.542, 1.872, 12.35], [4.729, 5.902, 9.981], [4.737, 2.256, 7.428], [7.574, 0.614, 11.271], [1.644, 3.34, 8.96], [6.424, 5.077, 6.354], [7.068, 1.367, 12.618], [7.907, 2.75, 12.828], [3.17, 2.581, 13.172], [9.162, 3.683, 14.945], [8.926, 6.031, 8.219], [8.643, 1.626, 9.156], [3.774, 10.405, 6.934], [4.358, 2.882, 12.078], [8.887, 5.922, 11.504], [4.245, 7.67, 8.166], [7.83, 5.786, 5.854], [5.189, 8.323, 10.742], [1.404, 4.589, 6.718], [2.661, 8.996, 14.861], [2.092, 9.396, 13.388], [8.938, 6.659, 6.708], [8.978, 0.225, 6.936], [0.786, 2.629, 14.02], [2.813, 1.052, 9.015], [10.272, 5.404, 10.816], [2.348, 2.288, 9.979], [1.383, 2.039, 11.28], [3.817, 5.536, 11.263], [5.278, 7.983, 13.59], [8.029, 9.513, 7.494], [7.875, 1.903, 20.726], [9.621, 1.715, 24.127], [4.373, 9.548, 23.026], [0.875, 8.109, 24.551], [6.122, 1.713, 24.128], [0.75, 3.34, 19.106], [9.621, 6.964, 24.126], [4.247, 9.864, 20.822], [2.623, 8.432, 22.734], [7.871, 9.551, 23.03], [2.623, 6.961, 24.123], [4.318, 4.602, 20.786], [0.869, 5.669, 24.493], [0.872, 4.298, 23.025], [9.597, 6.058, 20.427], [7.867, 5.671, 24.5], [2.6, 0.831, 20.382], [0.833, 7.134, 20.679], [7.873, 2.863, 24.554], [8.829, 8.758, 14.613], [6.123, 3.184, 22.738], [9.67, 9.933, 19.026], [7.874, 8.113, 24.554], [4.372, 8.11, 24.552], [7.871, 4.301, 23.028], [2.695, 5.127, 18.536], [7.864, 8.716, 19.13], [6.127, 0.833, 20.444], [7.857, 9.877, 20.877], [2.622, 3.181, 22.733], [4.37, 2.86, 24.552], [4.496, 8.646, 19.193], [7.867, 0.422, 24.502], [9.61, 0.462, 22.543], [8.118, 8.977, 17.136], [3.585, 6.813, 12.198], [0.875, 2.86, 24.551], [2.618, 0.457, 22.541], [2.627, 6.038, 20.467], [2.433, 10.138, 18.649], [9.64, 4.7, 18.983], [4.432, 3.393, 19.128], [2.633, 2.452, 18.835], [4.41, 7.156, 20.685], [9.558, 2.187, 18.909], [0.873, 9.548, 23.026], [9.621, 8.436, 22.738], [6.118, 0.461, 22.542], [0.869, 0.419, 24.495], [4.372, 4.299, 23.025], [2.619, 5.707, 22.541], [0.864, 1.895, 20.599], [7.803, 4.62, 20.857], [6.122, 6.961, 24.127], [6.116, 5.71, 22.54], [6.148, 6.095, 20.414], [0.972, 9.862, 20.888], [2.634, 7.557, 19.046], [4.373, 0.418, 24.498], [6.15, 2.324, 18.975], [6.123, 8.434, 22.739], [4.338, 1.893, 20.617], [9.61, 5.711, 22.541], [7.922, 3.384, 19.219], [9.592, 0.788, 20.464], [9.622, 3.186, 22.738], [2.622, 1.712, 24.125], [0.756, 8.63, 19.226], [4.372, 5.668, 24.496], [0.994, 0.664, 16.034], [7.879, 7.166, 20.636], [1.021, 4.58, 20.795], [2.425, 10.079, 16.593], [5.967, 9.38, 15.756], [2.877, 3.05, 15.778], [6.077, 4.911, 18.754], [6.13, 7.522, 18.883], [0.619, 3.138, 16.968], [3.908, 8.435, 17.063], [10.222, 2.237, 15.65], [8.823, 1.055, 15.993], [6.67, 4.305, 14.717], [6.275, 4.702, 16.586], [7.782, 3.894, 17.169], [3.809, 6.213, 15.855], [2.457, 6.62, 17.155], [5.052, 7.809, 15.498], [9.573, 7.111, 16.262], [3.68, 0.811, 16.353], [6.091, 10.004, 18.956], [7.835, 9.936, 15.494], [7.156, 0.44, 13.898], [1.13, 5.767, 16.322], [6.408, 6.636, 16.148], [4.777, 3.666, 16.968], [9.603, 7.413, 18.82], [1.208, 8.269, 17.139]]}, "structure_after_r2SCAN": {"cell_angstrom": [10.5, 10.5, 30.0], "elements": "Si O O O O O O Si O Si O O Si O Si Si O O O O O O O Si O Si Si Si O Si O O Si O Si O O O Si Si O O O O O O Si Si O O O O O O Si Si O O O O O Si Si O O O O Si O Si O Si O Hf Hf O Hf Hf Hf O O Hf Hf O O Hf Hf O Hf O O O O O O O Hf O Hf Hf O O O Hf O O O O O O Hf O O Hf O O O Hf O O O Hf O O O Hf O Hf O O O O O O O Hf Hf O Hf Hf O O O O Ta O Sr O O O O Ta O O Ta O O Ta Ta Sr O O Ta O O O O O O", "tags": "0001010101010001011001101010100111000001011010011110001100101100101111101222212122212212112121222111122122112211111112222221122111212121122121111111111111111111111111111", "positions_angstrom": [[4.192, 7.309, 6.568], [10.113, 2.678, 7.244], [5.676, 0.878, 5.446], [4.489, 4.546, 12.306], [7.445, 2.252, 6.951], [2.301, 5.434, 10.93], [2.158, 2.069, 6.722], [4.427, 8.473, 12.061], [2.629, 6.923, 6.34], [1.685, 2.032, 12.816], [1.363, 6.406, 8.668], [0.995, 7.876, 10.574], [7.486, 5.762, 8.902], [6.693, 7.176, 8.789], [5.198, 10.013, 6.265], [8.669, 0.252, 10.113], [8.448, 8.192, 6.701], [7.72, 5.508, 10.475], [9.07, 7.737, 11.531], [10.499, 6.681, 6.301], [5.989, 3.708, 5.578], [3.777, 2.9, 10.495], [0.761, 8.684, 12.899], [3.377, 1.341, 7.518], [1.398, 0.548, 13.273], [1.363, 6.176, 7.041], [10.414, 8.668, 11.491], [5.959, 2.256, 6.328], [3.222, 9.557, 12.116], [1.162, 3.162, 7.404], [6.44, 9.789, 7.286], [8.557, 5.656, 12.934], [1.106, 6.296, 10.239], [10.008, 10.13, 10.866], [8.837, 1.728, 7.549], [5.156, 6.067, 6.208], [8.263, 9.516, 9.104], [6.666, 4.734, 7.948], [5.213, 7.354, 9.406], [8.041, 4.303, 13.674], [4.788, 8.552, 5.662], [5.639, 2.048, 12.116], [4.757, 5.951, 10.085], [4.737, 2.256, 7.428], [7.688, 0.702, 11.308], [1.644, 3.34, 8.96], [6.424, 5.077, 6.354], [7.184, 1.72, 12.465], [7.91, 3.182, 12.502], [3.256, 2.43, 13.064], [9.193, 3.911, 14.719], [8.926, 6.031, 8.219], [8.643, 1.626, 9.156], [3.774, 10.405, 6.934], [4.365, 2.96, 11.99], [8.902, 6.116, 11.434], [4.245, 7.67, 8.166], [7.83, 5.786, 5.854], [5.145, 8.48, 10.596], [1.404, 4.589, 6.718], [2.806, 9.36, 14.688], [2.057, 9.592, 13.265], [8.938, 6.659, 6.708], [8.978, 0.225, 6.936], [0.906, 2.966, 13.859], [2.813, 1.052, 9.015], [10.284, 5.546, 10.802], [2.379, 2.315, 9.95], [1.402, 2.105, 11.223], [3.822, 5.703, 11.384], [5.379, 8.603, 13.363], [8.029, 9.513, 7.494], [8.136, 2.668, 20.434], [9.849, 2.525, 23.853], [4.601, 10.358, 22.752], [1.102, 8.919, 24.277], [6.35, 2.523, 23.854], [1.019, 4.1, 18.822], [9.849, 7.774, 23.852], [4.48, 10.633, 20.56], [2.851, 9.242, 22.46], [8.099, 10.361, 22.756], [2.85, 7.771, 23.849], [4.53, 5.37, 20.513], [1.097, 6.478, 24.219], [1.1, 5.108, 22.751], [9.828, 6.784, 20.16], [8.095, 6.481, 24.226], [2.842, 1.581, 20.103], [1.058, 7.896, 20.447], [8.101, 3.673, 24.28], [9.058, 9.357, 14.409], [6.35, 3.994, 22.464], [9.889, 10.647, 18.76], [8.101, 8.922, 24.28], [4.599, 8.919, 24.278], [8.098, 5.111, 22.754], [2.762, 5.794, 18.304], [8.081, 9.417, 18.929], [6.381, 1.587, 20.168], [8.09, 10.659, 20.621], [2.85, 3.991, 22.459], [4.598, 3.67, 24.278], [4.708, 9.377, 18.962], [8.095, 1.232, 24.228], [9.838, 1.272, 22.269], [8.32, 9.461, 16.94], [3.748, 7.023, 12.287], [1.102, 3.67, 24.277], [2.846, 1.267, 22.267], [2.839, 6.781, 20.221], [2.765, 10.802, 18.385], [9.888, 5.439, 18.684], [4.662, 4.102, 18.872], [2.874, 3.125, 18.544], [4.631, 7.923, 20.443], [9.81, 2.924, 18.592], [1.1, 10.358, 22.752], [9.849, 9.246, 22.464], [6.345, 1.27, 22.268], [1.097, 1.228, 24.221], [4.6, 5.108, 22.751], [2.847, 6.517, 22.267], [1.105, 2.668, 20.311], [8.021, 5.379, 20.546], [6.35, 7.771, 23.853], [6.344, 6.52, 22.266], [6.346, 6.829, 20.129], [1.213, 10.644, 20.596], [2.863, 8.24, 18.79], [4.6, 1.228, 24.224], [6.403, 3.064, 18.704], [6.351, 9.244, 22.465], [4.582, 2.648, 20.356], [9.838, 6.521, 22.267], [8.185, 4.119, 18.926], [9.846, 1.54, 20.171], [9.85, 3.995, 22.464], [2.85, 2.522, 23.851], [0.974, 9.341, 18.98], [4.6, 6.477, 24.222], [1.283, 1.279, 15.932], [8.092, 7.906, 20.389], [1.218, 5.349, 20.538], [2.7, 10.621, 16.359], [6.197, 9.929, 15.588], [3.11, 3.483, 15.512], [6.179, 5.651, 18.446], [6.339, 8.241, 18.618], [0.867, 3.843, 16.688], [4.125, 9.037, 16.823], [10.421, 2.729, 15.564], [9.088, 1.507, 16.036], [6.688, 4.635, 14.528], [6.376, 5.349, 16.325], [7.967, 4.698, 16.903], [4.156, 6.766, 15.786], [2.672, 7.264, 16.921], [5.278, 8.399, 15.271], [9.721, 7.62, 16.061], [3.978, 1.285, 15.948], [6.326, 10.725, 18.706], [8.08, 10.489, 15.363], [7.334, 1.088, 13.905], [1.383, 6.475, 15.978], [6.701, 7.208, 15.745], [4.908, 4.257, 16.754], [9.84, 8.123, 18.597], [1.414, 8.926, 16.935]]}, "run_times": ["melt and quench of 2 cells with the learned potential PET-MAD, 64 runs (169 atoms): 2,132 to 3,980 s each on 4 vCPUs (AMD EPYC, Intel Xeon).", "r²SCAN relaxation, 128 runs (169 atoms): 130 to 752 s each on 16 vCPUs (AMD EPYC, Intel Xeon).", "HSE06 single point, 4 runs (169 atoms): 419 to 652 s each on 16 vCPUs (AMD EPYC)."]}